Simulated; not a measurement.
{"formula": "CaNiAs2", "space_group": "I4/mmm", "property": "orbital make-up of the electronic states", "method": {"name": "r²SCAN, with Löwdin's projections of the states", "program": "our DFT code", "known_error": "In our tests on 61 crystals, our DFT code and VASP agreed within 0.05 eV on a centre and 1 point on a share nine times in ten, but another choice of orbitals often changes a share by 10 to 60% of itself, and typically moves a centre by 0.1 eV, or by 0.3 for an early metal's d and 0.7 for a metal's p."}, "notes": ["Our DFT code projects the states on free atoms' orbitals, made orthogonal by Löwdin's method, and our own script averages over energy, so counts and shares are approximate.", "A shell's centre is the mean energy of the middle 80% of its filled states, over all its element's atoms, and its marks are the means around their 10% and 90% points. Its count includes its share of the bonds, so a formally empty shell has one too.", "Energies are from the Fermi level, and states are counted down to −12 eV, or −17 for As 4s and As 4p. A shell may have gaps between its marks, so its centre is a mean and needn't be a level. Weight in a distant band can pull a mark far out, and the centre too.", "Densities of states are of both spins, and are converged to about 5%, except beside narrow peaks and in dips. Those at the Fermi level are averaged over about 0.1 eV, so beside a steep edge they take in its tail.", "The rest of the states lies in shells that aren't named, such as most elements' outer s, or in no orbital, as between the atoms. Most metals' empty p shells aren't projected on, so their neighbours' counts and shares take in part of that weight.", "The empty d shell of Ca is projected on for the shares, and not for the counts.", "The d shell of Ca is wide enough to take in part of the neighbours' states, so its weight at the Fermi level can be too high."], "structure": {"cell": {"a": 3.958, "c": 19.578}, "sites": [["Ca", "4e", 0, 0, 0.118], ["Ni", "4d", 0, 0.5, 0.25], ["As", "4c", 0, 0.5, 0], ["As", "4e", 0, 0, 0.313]], "relaxed_in": "r²SCAN", "starting_structure": "a calculated one from the Alexandria database"}, "values": {"filled_shells": {"Ni 3d": {"electrons_per_atom": 8.9, "centre_eV": -2.29, "lower_mark_eV": -4.1, "upper_mark_eV": -0.8}, "As 4s": {"electrons_per_atom": 1.8, "centre_eV": -11.1, "lower_mark_eV": -12.6, "upper_mark_eV": -6.1}, "As 4p": {"electrons_per_atom": 3.9, "centre_eV": -3.25, "lower_mark_eV": -5.9, "upper_mark_eV": -0.7}}, "states_at_the_fermi_level_per_eV_per_atom": 0.5, "mean_states_per_eV_per_atom_in_ranges_from_the_fermi_level": {"−1.5 to 0 eV": 0.61, "−0.3 to 0 eV": 0.57, "0 to 0.3 eV": 0.48, "0 to 1.5 eV": 0.4}, "shares_at_the_fermi_level_percent": {"As 4p": 43, "Ni 3d": 36, "Ca 3d": 14, "As 4s": 2, "the rest": 5}, "states_at_the_fermi_level_per_eV_per_atom_of_its_element": {"Ca 3d": 0.29, "Ni 3d": 0.71, "As 4s": 0.019, "As 4p": 0.43}}, "ground_state": {"method": "r²SCAN", "program": "our DFT code", "energy_above_hull_meV_per_atom": 49, "magnetic_order": "none"}, "notes_on_the_results": {"notes": ["Within 1.5 eV of the Fermi level the density of states, per eV and atom and averaged over about 0.1 eV, is highest (0.97) at the lower end of that range. Within 1.5 eV of the Fermi level it is lowest (0.18) at the upper end of that range.", "The remaining notes are on the crystal's structure and ground state.", "Another structure of this formula, one from Alexandria in space group Cmcm, lies 11 meV per atom below the crystal."]}, "run_times": {"this_property": ["Our DFT code, r²SCAN single point with density of states, 2 runs (8 atoms, 9×9×9 k-mesh, 17×17×17 k-mesh for the density of states): 22 to 25 s each on 16 vCPUs (AMD EPYC).", "Of these, the runs added for the analysis of the shells (methods run: r²SCAN) used 6.7 vCPU-minutes.", "Of these, the runs added for the analysis of the Fermi level (methods run: r²SCAN) used 5.9 vCPU-minutes.", "A calculation may also rest on runs that weren't added for it."]}}